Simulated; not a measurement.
{"formula": "Ag2BrCl4", "space_group": "C2/m", "property": "relaxed structure and formation energy", "method": {"name": "r²SCAN+rVV10", "program": "dft"}, "notes": ["A learned potential took the relaxation's first steps, and DFT finished it. No distortion of lower symmetry was looked for, except any that an order of spins or orbitals brings, so the crystal may be unstable against one.", "The hull is built from a list of measured and predicted phases of these elements, in the same method. Most of those were relaxed by a learned potential and then loosely by DFT, which in a few left the potential's cell as it was.", "In our tests the cohesive energies of 22 transition metals missed by 0.4 eV per atom on average, and a compound carries its elements' errors in proportion.", "A label such as Ag1 counts that element's sites, in the structure's order.", "The formation energy is relative to fcc Ag, solid Br₂ and Cl₂ molecules."], "caution": "Some of these results are doubtful; see the notes after them.", "structure": {"cell": {"a": 12.732, "b": 7.777, "c": 7.665, "beta": 111.28}, "sites": [["Ag", "2a", 0, 0, 0], ["Ag", "2c", 0, 0, 0.5], ["Ag", "4e", 0.25, 0.25, 0], ["Br", "4i", 0.2808, 0, 0.5567], ["Cl", "4i", 0.2066, 0, 0.2106], ["Cl", "4i", 0.3563, 0, 0.8837], ["Cl", "8j", 0.0531, 0.2146, 0.7382]], "relaxed_in": "r²SCAN+rVV10", "before_relaxation": {"source": "a calculated one from the Alexandria database", "space_group": "P-1", "cell": {"a": 7.876, "b": 7.942, "c": 8.115, "alpha": 66.54, "beta": 66.17, "gamma": 67.18}, "sites": [["Ag", "1a", 0, 0, 0], ["Ag", "1b", 0, 0, 0.5], ["Ag", "1c", 0, 0.5, 0], ["Ag", "1d", 0.5, 0, 0], ["Br", "2i", 0.4287, 0.2745, 0.27], ["Cl", "2i", 0.0878, 0.3318, 0.3341], ["Cl", "2i", 0.2321, 0.7757, 0.7903], ["Cl", "2i", 0.238, 0.2302, 0.8601], ["Cl", "2i", 0.2546, 0.8462, 0.2552]]}}, "values": {"formation_energy_eV_per_atom": -0.459, "energy_above_hull_meV_per_atom": 40, "cohesive_energy_eV_per_atom": 2.33, "band_gap_eV": 0.0, "states_at_fermi_level_per_eV_per_atom": 0.34, "unenhanced_sommerfeld_coefficient_mJ_per_K2_per_mol_of_atoms": 0.81, "density_g_per_cm3": 4.11, "volume_Å3_per_atom": 25.25, "magnetic_order": "none", "dimensions_of_bonding": 3, "is_polar": false, "nearest_neighbours_Å": {"Br–Cl": 2.34, "Ag–Cl": 2.38}, "neighbours": {"Ag1": "6 Cl (2 at 2.54 and 4 at 2.87 Å, the nearest two 180° apart) [AgCl₆ octahedron, uneven bonds, angles 71 to 109°]", "Ag2": "4 Cl at 2.38 Å and 2 Br at 3.44 Å [AgCl₄ square]", "Ag3": "6 Cl (2 at 2.60, 2 at 2.70 and 2 at 2.71 Å) [AgCl₆ octahedron, angles 83 to 97°]", "Br": "2 Cl at 2.34 and 2.47 Å (178° apart) and 1 Ag at 3.44 Å", "Cl1": "1 Br at 2.47 Å and 3 Ag (1 at 2.54 and 2 at 2.71 Å)", "Cl2": "1 Br at 2.34 Å and 2 Ag at 2.70 Å", "Cl3": "3 Ag (1 at 2.38, 1 at 2.60 and 1 at 2.87 Å)"}, "shortest_distances_of_other_pairs_Å": {"Ag–Ag": 3.73}, "lowest_mixture_of_other_formulas": [{"formula": "Ag3Cl5", "space_group": "C2/m", "share_of_atoms": 0.762, "formation_energy_eV_per_atom": -0.621, "structure_is_by_analogy": true}, {"formula": "Br2Cl", "space_group": "P-1", "share_of_atoms": 0.143, "formation_energy_eV_per_atom": -0.093, "structure_is_from": "our own calculations"}, {"formula": "BrCl", "space_group": "Cmcm", "share_of_atoms": 0.095, "formation_energy_eV_per_atom": -0.132, "structure_is_from": "the Materials Project"}], "energy_above_that_mixture_meV_per_atom": 40}, "notes_on_the_results": {"notes": ["The states at the Fermi level are averaged over about 0.1 eV. Its bands overlap so little that this average may be what gives it most of them, so they and the Sommerfeld coefficient are only rough.", "The crystal's relaxation moved far from the starting structure.", "The crystal's relaxation began in space group P-1 with 14 atoms in the primitive cell, and ended within 0.03 Å of the higher symmetry of space group C2/m.", "Through its 6 Cl, Ag1 shares edges with 6 Ag. Through its 4 Cl, Ag2 shares edges with 2 Ag, and corners with 4 Ag (Ag–Cl–Ag 126°). Through its 6 Cl, Ag3 shares edges with 4 Ag, and corners with 2 Ag (Ag–Cl–Ag 126°). That count leaves out Br.", "No other structure of this formula was found to lie lower.", "No lower state came from starting with parallel or opposed spins.", "Any gap is under 0.05 eV, as the valence and conduction bands touch or nearly do. They are at most 0.02 eV apart.", "By the formula's charges, there are holes on its Ag or its anions, which r²SCAN+rVV10 may spread too far. So the real crystal may have moments or a gap, as most other salts with such holes do in our calculations."], "on_the_method": {"known_error": "On compounds with a large volume per atom in our tests, it missed measured formation enthalpies by 0.06 eV per atom and volumes by 1.7% on average. Its competing phases and elements may have used any of our builds. Put on one zero, their energies agreed within 0.13 meV per atom in nine of ten, but about one magnetic run in fifty ended in another state."}}, "run_times": {"relaxation_and_ground_state": ["The learned potential PET-MAD, first guess at the structure, which DFT may not use (14 atoms): 17 s on 4 vCPUs (AMD EPYC).", "r²SCAN+rVV10 single point, 11 runs: from 15 s (14 atoms, 60 k-points, light settings) to 2.5 min (28 atoms, 32 k-points, spin-polarised, light settings) on 4 vCPUs, summing to 7.9 min.", "r²SCAN+rVV10 single point, 4 runs (spin-polarised, light settings): from 8 s (14 atoms, 4×4×4 k-mesh) to 21 s (28 atoms, 30 k-points) on 16 vCPUs, summing to 64 s.", "r²SCAN+rVV10 relaxation, 4 runs (14 atoms): from 10 s (5×5×5 k-mesh, 2 steps) to 94 s (5×5×5 k-mesh, spin-polarised, 14 steps) on 16 vCPUs, summing to 2.8 min.", "r²SCAN+rVV10 single point with band energies (14 atoms, 144 k-points, bands at 374 k-points): 30 s on 16 vCPUs (AMD EPYC).", "Together these used 1.7 vCPU-hours."]}}